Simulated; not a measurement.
{"formula": "Ba3InS4Cl", "space_group": "I4/mcm", "property": "Bader charges", "method": {"name": "r²SCAN+rVV10, with Bader's analysis of the density", "program": "our DFT code", "known_error": "In our tests on over 100 crystals, our DFT code's and VASP's mean charges of an element differed by 0.01 e in the median, and by about 0.3 e at most, in perchlorates, where our DFT code's match a calculation with all the electrons."}, "notes": ["Sites are numbered by element in the order of the structure's list, and are given only where an element's atoms differ by 0.05 e or more.", "A Bader charge is not an oxidation state: in a salt it's usually smaller, and in an alloy it also counts how the atoms share the space.", "Our own script averages the atoms' charges, and gives any maximum of the density on a bond between two like atoms of a non-metal or metalloid to those atoms.", "The remaining notes are on the crystal's structure and ground state.", "The gap in r²SCAN+rVV10 is typically 20 to 30% too narrow, by our tests."], "values": {"mean_charges_e": {"Ba": 1.51, "In": 1.31, "S": -1.25, "Cl": -0.83}, "charges_of_unlike_sites_e": {"Ba1": 1.58, "Ba2": 1.48}, "mean_basin_volumes_Å3": {"Ba": 26.0, "In": 17.6, "S": 31.7, "Cl": 28.4}}, "structure": {"cell": {"a": 8.335, "c": 14.435}, "sites": [["Ba", "4a", 0, 0, 0.25], ["Ba", "8h", 0.1533, 0.6533, 0], ["In", "4b", 0, 0.5, 0.25], ["S", "16l", 0.1597, 0.6597, 0.3574], ["Cl", "4c", 0, 0, 0]], "relaxed_in": "r²SCAN+rVV10", "starting_structure": "a measured one from the Crystallography Open Database"}, "ground_state": {"method": "r²SCAN+rVV10", "program": "our DFT code", "energy_above_hull_meV_per_atom": 0, "magnetic_order": "none"}, "run_times": {"this_property": ["Our DFT code, r²SCAN+rVV10 single point with Bader charges (18 atoms, 75 k-points): 28 s on 4 vCPUs (AMD EPYC)."]}}